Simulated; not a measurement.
{"formula": "C7H14ClNS2Sn", "space_group": "P-1", "property": "spin–orbit splittings at the band edges", "method": {"name": "r²SCAN with spin–orbit coupling", "program": "dft", "known_error": "In our tests on 11 semiconductors with no atom heavier than tellurium, r²SCAN's split-off energies were typically 5% under the measured ones (in Carrier and Wei, arXiv:cond-mat/0403409), while its gaps are usually too narrow, and its spin splittings have had only one test against measurement (Sakano et al., arXiv:1205.3005)."}, "notes": ["The bands, and so the gap, were made self-consistent with spin–orbit coupling, with no atom moved.", "The crystal has an inversion, which with time reversal keeps every level twofold, so no band's spins are split.", "Coordinates of k are in the reciprocal axes of the conventional cell.", "The remaining notes are on the crystal's structure and ground state.", "In a crystal of molecules, the gap in r²SCAN+rVV10 was typically 35 to 45% narrower than by G₀W₀ in our tests."], "values": {"r²SCAN_gap_without_the_coupling_eV": 3.74, "r²SCAN_gap_with_the_coupling_eV": 3.74, "valence_top_at": "zone-boundary point k = (0.5, 0.5, 0.5)", "conduction_bottom_at": "zone-boundary point k = (0.5, 0.5, 0.5)", "valence_spin_splitting_meV": 0, "valence_spin_splitting_coefficient_α_eV_Å": 0, "conduction_spin_splitting_meV": 0, "conduction_spin_splitting_coefficient_α_eV_Å": 0}, "structure": {"cell": {"a": 6.241, "b": 9.772, "c": 10.087, "alpha": 83.88, "beta": 72.59, "gamma": 75.22}, "sites": [["N", "2i", 0.2517, 0.144, 0.1234], ["H", "2i", 0.0245, 0.9045, 0.9253], ["H", "2i", 0.1076, 0.0314, 0.6659], ["H", "2i", 0.0369, 0.5303, 0.8589], ["H", "2i", 0.077, 0.1231, 0.4616], ["H", "2i", 0.0873, 0.7466, 0.3138], ["H", "2i", 0.1788, 0.8458, 0.6835], ["H", "2i", 0.1266, 0.6179, 0.4504], ["H", "2i", 0.1845, 0.9458, 0.1099], ["H", "2i", 0.1417, 0.6023, 0.6869], ["H", "2i", 0.1358, 0.5643, 0.2845], ["H", "2i", 0.2305, 0.2774, 0.2791], ["H", "2i", 0.2401, 0.6387, 0.826], ["H", "2i", 0.2603, 0.9698, 0.3753], ["H", "2i", 0.4746, 0.1338, 0.247], ["Sn", "2i", 0.4611, 0.3784, 0.7341], ["C", "2i", 0.0357, 0.9394, 0.7044], ["C", "2i", 0.089, 0.0537, 0.1408], ["C", "2i", 0.1499, 0.0737, 0.3611], ["C", "2i", 0.1838, 0.5611, 0.7828], ["C", "2i", 0.1763, 0.6404, 0.339], ["C", "2i", 0.29, 0.165, 0.2561], ["C", "2i", 0.3393, 0.2099, 0.0064], ["S", "2i", 0.2947, 0.1736, 0.8528], ["S", "2i", 0.4946, 0.332, 0.0018], ["Cl", "2i", 0.4195, 0.3114, 0.5131]], "relaxed_in": "r²SCAN+rVV10", "starting_structure": "a measured one from the Crystallography Open Database"}, "ground_state": {"method": "r²SCAN+rVV10", "program": "dft", "energy_above_hull_meV_per_atom": 161, "magnetic_order": "none"}, "notes_on_the_results": {"notes": ["Without the coupling, neither edge is a threefold level that lies clear of the other bands, so no split-off energy is given.", "The remaining notes are on the crystal's structure and ground state.", "Its volume ends 8% smaller than in the measured structure from which it began. The calculation leaves out thermal and zero-point expansion."]}, "run_times": {"this_property": ["r²SCAN single point, 2 runs (52 atoms): 10 s (18 k-points) and 28 s (84 k-points) on 16 vCPUs (Intel Xeon).", "r²SCAN single point with band energies, 2 runs (52 atoms, 18 k-points): 36 s (bands at 105 k-points) and 60 s (bands at 38 k-points) on 16 vCPUs (Intel Xeon).", "r²SCAN+SOC single point with band energies (52 atoms, 18 k-points, with a search for the band edges over many further k-points): 30 s on 16 vCPUs (Intel Xeon).", "Together these used 44 vCPU-minutes."]}}